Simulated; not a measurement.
{"material": "amorphous Zr₅₄Ti₂₁Fe₁₈Ni₇", "nominal_atomic_percent": {"Fe": 18.0, "Ni": 7.0, "Ti": 21.0, "Zr": 54.0}, "how_its_cells_were_made": "The learned potential PET-OMat-S 1.0 cooled 6 melts of about 100 atoms (starting temperature 1600 to 1800 K) at 12 to 14 K/ps, with its pressure corrected to DFT's, to 45% of their starting temperature, and then to 300 K in a few ps. VASP, in r²SCAN at one k-point, with collinear spin from a ferromagnetic start, then relaxed each glass's atoms and volume at 0 K. So fast a quench leaves more disorder than a real glass has, and the composition may really crystallise or unmix.", "cell": "Number 2 of 5. One cell's values scatter about the glass's.", "atoms_in_the_cell": {"Fe": 18, "Ni": 7, "Ti": 21, "Zr": 54}, "structure": {"method": "A learned potential's quench, relaxed in r²SCAN by VASP.", "cubic_cell_side_angstrom": 12.345, "positions_angstrom": {"Fe": [[6.41, 9.02, 3.65], [4.83, 4.61, 3.33], [2.77, 11.26, 10.95], [7.44, 6.93, 0.5], [5.58, 1.92, 0.1], [3.37, 3.22, 6.07], [3.73, 6.46, 8.96], [12.33, 12.05, 6.82], [7.13, 4.97, 9.65], [10.59, 10.0, 11.08], [1.43, 3.79, 10.78], [10.92, 3.78, 11.45], [10.42, 4.37, 5.81], [4.75, 2.22, 8.06], [10.58, 1.54, 10.82], [8.09, 2.79, 1.76], [7.15, 3.03, 8.35], [6.61, 0.8, 4.59]], "Ni": [[9.16, 6.24, 4.46], [0.5, 12.15, 1.85], [0.07, 9.67, 0.97], [0.02, 4.29, 7.91], [2.73, 11.96, 3.38], [5.9, 9.53, 9.67], [7.35, 10.17, 1.36]], "Ti": [[1.14, 10.13, 3.22], [4.39, 0.54, 5.42], [0.74, 2.25, 12.14], [2.2, 5.18, 3.2], [1.39, 0.88, 4.9], [9.17, 11.95, 11.11], [10.65, 3.21, 3.85], [0.21, 4.79, 0.76], [6.72, 0.71, 7.08], [6.41, 6.33, 2.96], [9.15, 1.12, 8.71], [7.99, 4.16, 3.84], [3.42, 2.58, 3.7], [10.98, 11.4, 8.93], [4.15, 6.29, 1.4], [8.67, 2.62, 6.2], [8.73, 1.35, 3.65], [5.87, 2.29, 2.61], [5.59, 8.58, 1.16], [6.37, 7.29, 5.43], [5.43, 5.23, 7.97]], "Zr": [[11.03, 8.85, 3.57], [1.36, 7.43, 1.69], [2.64, 10.55, 5.84], [8.08, 5.37, 6.69], [8.91, 6.05, 10.71], [3.2, 0.69, 1.11], [0.2, 11.82, 11.66], [7.25, 7.7, 8.33], [0.55, 8.75, 10.81], [4.97, 3.75, 10.43], [10.47, 1.62, 1.12], [0.06, 1.84, 9.31], [4.31, 8.31, 7.4], [5.65, 6.87, 10.79], [10.3, 8.45, 8.94], [10.83, 7.57, 0.34], [11.27, 12.09, 3.91], [6.37, 0.84, 10.01], [11.16, 6.49, 6.76], [5.31, 11.11, 11.81], [2.56, 6.08, 11.18], [2.57, 4.21, 8.42], [4.48, 11.42, 8.38], [8.91, 8.56, 5.86], [11.56, 5.88, 3.44], [10.15, 10.69, 1.27], [0.92, 4.06, 5.55], [8.29, 10.83, 3.72], [11.95, 9.63, 6.37], [8.24, 2.84, 11.24], [8.6, 7.93, 2.49], [1.45, 7.41, 8.12], [5.87, 3.25, 5.62], [3.49, 8.96, 10.36], [2.32, 1.2, 7.39], [3.14, 1.4, 10.42], [7.9, 10.73, 8.66], [1.5, 10.78, 8.71], [9.34, 11.76, 6.3], [12.05, 5.74, 10.1], [3.82, 5.77, 5.62], [6.11, 10.36, 5.88], [7.52, 0.35, 1.07], [2.79, 9.97, 0.87], [9.92, 3.87, 8.7], [3.98, 8.27, 3.67], [11.31, 1.85, 6.47], [3.18, 3.64, 0.84], [0.85, 2.41, 2.59], [6.44, 4.58, 0.64], [1.35, 7.54, 4.97], [5.17, 11.34, 2.86], [9.48, 4.88, 1.34], [8.04, 9.1, 11.43]]}}, "density": {"method": "The volume that VASP's r²SCAN gave after the learned potential's quench.", "known_error": "Against 31 measured amorphous metals it was 3% high on average, and its root-mean-square error in a change was 9%.", "g_per_cm3": 6.49}}